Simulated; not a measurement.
{"step": "Ir(EtCp)(cod)* → Ir(cyclo[CCH2CH2CHCHCH2CH2CH])(EtCp)* + H*", "abbreviations": {"EtCp": "ethylcyclopentadienyl, C7H9", "cod": "1,5-cyclooctadiene, C8H12"}, "face": "Ir(100)", "about": "Part of a network of reactions for the thermal atomic layer deposition of Ir on itself. The slab was cut from the crystal at rev-vdW-DF2's lattice (a = 3.859 Å), and is 7.7 Å thick, with its lowest 60% of atoms held. In rev-vdW-DF2 its surface energy is 22% above that of the lowest face that was tried, (111). In rev-vdW-DF2's tests of this slab with Cl, CO and an adatom, a finer k-mesh than the energies' moved an energy of adsorption by up to 0.009 eV (0.5%), a wider cell (where the site was the same) by 0.02 eV (0.9%), and more held layers by 0.06 eV (3.3%), where the percentages are of those energies' mean size. This face is as it was cut. A real clean Ir(100) takes on a denser, nearly hexagonal top layer, which many adsorbates undo, and which wasn't calculated.", "method": "Plane-wave PAW DFT in our DFT code. rev-vdW-DF2 made the structures and vibrations, from starts that learned potentials proposed, and r²SCAN+rVV10, optB88-vdW and RPBE are single points on those structures. optB88-vdW is close kin to rev-vdW-DF2, so their agreement shows little, and RPBE has no dispersion, so it binds large fragments too weakly. A star marks what is adsorbed. Each fragment is alone in its cell on a clean face, where a film that grows is crowded and rough. Energies are electronic, with no zero-point energy unless they say so. The slab is Ir125, with its lowest 75 atoms held, in a cell of 1.86 nm² by 27.5 Å, with a dipole correction. Its k-mesh is 2×2 shifted for structures and 3×3 shifted for energies, which are extrapolated from a Gaussian smearing of 0.2 eV. Each energy had a search for lower electronic states. rev-vdW-DF2's also tested for a magnet, and the other methods have spin only where it found one. Wavenumbers are with the slab held still, so by the reduced mass the stretch of a bond to one of its atoms is too low, by up to about half where that atom is much the lighter. Reactants and products are each at their lowest found, and apart, from runs that aren't among those timed here. For a metal complex that any cycle doses, a whole silane, H2, O2, O3 and N2O, that is only among the forms in which it lands from the gas. Free molecules and solids were relaxed in rev-vdW-DF2 too, in cells and meshes of their own, and each method has one cutoff for them and the slab. Atoms count as bonded within 1.22 times the sum of their covalent radii plus 0.1 Å, and hollows of different stacking aren't told apart.", "search": "The learned potential PET-MAD began 18 scans and 40 guesses with the bonds half made, and refined the lowest, which it also tried at 24 other places. Another learned potential climbed from 32 copies of the lowest tops. DFT tried 4 of the lowest paths, and a lower one may exist. Moves between sites and conformers are taken to be faster than the step. One calculator jumped between all these structures, which is the likely cause of any warning on its trajectory's energy.", "known_errors": ["Against 15 barriers of small molecules on Ru, Rh, Ir and NiAl, derived from measurements (three are those of functionals that match molecular beams, one of them RPBE), the mean absolute error was 0.41 eV (46% of the mean size) in rev-vdW-DF2, 0.50 (55%) in r²SCAN+rVV10, 0.35 (39%) in optB88-vdW and 0.16 (18%) in RPBE. On average rev-vdW-DF2 put the 7 from the gas 0.56 eV (77%) too low, the 5 splittings on the surface 0.29 eV (31%) too low and the 3 recombinations 0.28 eV (22%) too high. In rev-vdW-DF2, 29 differences between them of over 0.2 eV (0.87 on average) were 58% off, and 86% had the right sign. So rev-vdW-DF2 missed our pass mark (0.2 eV and 25%, with differences under 50% off and 85% right in sign). RPBE met it. Trends between faces are barely tested. No measured case had a halogen, a precursor or a large ligand, or was on Mo or a silicide.", "In all 26 whole reactions that were checked against tabulated enthalpies (of metal halides, carbonyls and RuO₄), all four methods put the way from the gaseous precursor to the film too far uphill, by a mean 1.6 to 1.9 eV a molecule (47% to 57% of the mean size). Their spread doesn't show this error, and how it's shared among the steps is unknown.", "A random 162 steps were searched again on PET-MAD alone, about three times as hard and from another seed. In rev-vdW-DF2 its top was over 0.1 eV lower (about 14% of a typical barrier) in 24, and that much higher in 11. Only 10 of the lower ones were converged saddles that lead to the products, and those were at most 0.5 eV lower.", "As a test of the program alone, VASP made r²SCAN+rVV10 single points on the same structures for 1099 steps of smaller fragments without spin. Its barriers differed from our DFT code's by a mean 0.004 eV (0.6% of their mean size), and by at most 0.03."], "outcome": "The top is a saddle that was converged on DFT's forces, with a negative curvature along its mode. DFT relaxations from its two sides gave the structures before and after it. Those could stop at 0.05 eV/Å, so either may be a shelf and no true minimum.", "top_above_the_reactants_eV": {"r²SCAN+rVV10": 0.6, "optB88-vdW": 0.69, "RPBE": 0.93}, "top_above_the_free_molecule_eV": {"r²SCAN+rVV10": -1.63, "optB88-vdW": -1.15, "RPBE": 1.07, "signs": "differ, but only by RPBE's"}, "reaction_energy_eV": {"rev-vdW-DF2": -3.5, "r²SCAN+rVV10": -3.99, "optB88-vdW": -3.25, "RPBE": -1.75, "range": "2.24 eV, 72% of their mean size (0.74 eV without RPBE)", "signs": "agree"}, "rates": {"about": "By transition-state theory, at kT/h over the highest in free energy of the top and the two sides, with no tunnelling, diffusion or count of equivalent paths. Where two fragments meet, a constant is per site, and is to be multiplied by both coverages. The adsorbate's atoms vibrate harmonically on a rigid slab, with imaginary modes and those under 50 cm⁻¹ raised to that, which understates the entropy of what is loosely bound.", "°C": [200, 300, 400], "forward": {"rev-vdW-DF2_zero_point_change_to_the_top_eV": -0.19, "rev-vdW-DF2_prefactor_over_the_top_at_300_°C_per_s": "1.1e+13", "log10_rate_constant_per_s": {"rev-vdW-DF2": [7.8, 8.8, 9.5], "r²SCAN+rVV10": [8.5, 9.4, 10.0], "optB88-vdW": [7.6, 8.6, 9.3], "RPBE": [5.0, 6.5, 7.5], "range": [3.5, 2.9, 2.5], "range_without_RPBE": [0.9, 0.8, 0.7]}}, "backward": {"rev-vdW-DF2_zero_point_change_to_the_top_eV": 0.05, "rev-vdW-DF2_prefactor_over_the_top_at_300_°C_per_s": "7.6e+14", "log10_rate_constant_per_s": {"rev-vdW-DF2": [-30.3, -22.3, -16.8], "r²SCAN+rVV10": [-34.7, -26.0, -19.9], "optB88-vdW": [-27.7, -20.2, -15.0], "RPBE": [-14.4, -9.2, -5.6], "range": [20.3, 16.8, 14.3], "range_without_RPBE": [7.0, 5.8, 4.9]}}, "from_the_gas": {"about": "Of an ideal gas that is trapped at every collision, and then either leaves or takes this step, on 15 sites a nm².", "collisions_per_site_and_s_at_10_Pa": [4100.0, 3700.0, 3400.0], "log10_chance_per_collision": {"rev-vdW-DF2": [0.0, 0.0, 0.0], "r²SCAN+rVV10": [0.0, 0.0, 0.0], "optB88-vdW": [0.0, 0.0, 0.0], "RPBE": [-14.9, -13.1, -11.8], "range": [14.9, 13.1, 11.8], "range_without_RPBE": [0.0, 0.0, 0.0]}}}, "in_rev-vdW-DF2": {"apart": {"Ir(EtCp)(cod)*": "C to 1 Ir (×3)", "Ir(cyclo[CCH2CH2CHCHCH2CH2CH])(EtCp)*": "Ir to 4 Ir; C to 1 Ir (×8)", "H*": "H to 2 Ir"}, "along_the_path": {"before": {"eV_against_the_top_on_the_structures_mesh": -0.32, "parting_C20–H21_Å": 1.14, "bonded": "C to 1 Ir"}, "top": {"eV_against_the_top_on_the_structures_mesh": 0.0, "parting_C20–H21_Å": 1.57, "bonded": "C to 1 Ir (×2); H to 1 Ir"}, "after": {"eV_against_the_top_on_the_structures_mesh": -0.43, "parting_C20–H21_Å": 2.42, "bonded": "C to 1 Ir (×2); H to 2 Ir; H to 1 Ir"}}, "at_the_top": {"bonds_to_the_slab_Å": {"C18–Ir(s)": [2.46], "C20–Ir(s)": [2.22], "H21–Ir(s)": [1.7]}, "own_bonds_Å": {"C2–C6": 1.53, "Ir1–C9": 2.26, "C6–C9": 1.5, "Ir1–C10": 2.17, "C9–C10": 1.45, "Ir1–C12": 2.26, "C10–C12": 1.44, "Ir1–C14": 2.32, "C12–C14": 1.42, "Ir1–C16": 2.3, "C9–C16": 1.43, "C14–C16": 1.43, "Ir1–C18": 2.17, "C18–H19": 1.16, "Ir1–C20": 2.17, "C18–C20": 1.45, "C20–C22": 1.51, "C22–C25": 1.54, "Ir1–C28": 2.14, "C25–C28": 1.52, "Ir1–C30": 2.12, "C28–C30": 1.44, "C30–C32": 1.51, "C18–C35": 1.53, "C32–C35": 1.53}, "bader_charge_e": 0.29, "bader_charges_e": {"Ir1": 0.57, "C2": 0.03, "C6": 0.08, "C9": -0.07, "C10": -0.12, "C12": -0.09, "C14": -0.09, "C16": -0.11, "C18": -0.21, "C20": -0.22, "C22": 0.05, "C25": 0.05, "C28": -0.09, "C30": -0.07, "C32": 0.06, "C35": 0.04}, "work_function_eV": {"clean": 5.81, "with_it": 4.38}, "d_band_centre_of_the_bonded_atoms_when_clean_eV": -2.03, "largest_move_of_a_slab_atom_Å": 0.13, "wavenumbers_cm-1": "947i 24 31 37 47 67 72 87 116 134 151 169 193 201 225 245 258 281 287 314 321 355 363 393 433 458 489 497 537 554 569 580 626 663 683 764 769 797 802 812 823 830 834 871 876 889 892 897 900 935 965 971 988 998 1001 1028 1040 1042 1048 1056 1066 1121 1135 1161 1174 1182 1194 1212 1219 1244 1266 1273 1293 1294 1298 1317 1329 1335 1344 1357 1367 1376 1412 1422 1422 1431 1440 1448 1455 1456 1661 2331 2428 2902 2914 2917 2940 2949 2955 2956 2970 2973 2993 3002 3003 3017 3024 3064 3071 3117 3154"}}, "notes": ["Ir(EtCp)(cod)* is taken as it lands from the gas, with no full bond from its Ir to the slab. A form with one may be much lower, and may be the one in which it lands on another face.", "Whatever has over nine atoms other than H is in a wider cell than the rest. Each energy is taken against its own cell's clean slab.", "In RPBE the reactant lies above the free molecule at this structure, so that method's rates here mean little."], "doubts": ["Some of these results are doubtful; see the notes after them."], "notes_on_the_results": {"doubts": ["Ir(cyclo[CCH2CH2CHCHCH2CH2CH])(EtCp)* has a ring that lies on the slab, and holds its Ir by only one carbon, so it's well on the way to splitting."]}, "run_times": ["a search for a fragment's poses with the learned potential PET-MAD (162 atoms): 2,033 s on 16 vCPUs (AMD EPYC).", "a search for a step's saddles with the learned potential PET-MAD (162 atoms): 3,856 s on 16 vCPUs (AMD EPYC).", "rev-vdW-DF2 search for a saddle and its ends in our DFT code, with the learned potential PET-MAD choosing the steps, 2 runs (162 atoms): 2,498 to 3,298 s each on 16 vCPUs (AMD EPYC, Intel Xeon).", "rev-vdW-DF2 relaxation of a slab in our DFT code (125 atoms): 186 s on 16 vCPUs (Intel Xeon).", "a run of our DFT code that needed more memory, 2 runs (125 to 162 atoms): 286 to 365 s each on 16 vCPUs (AMD EPYC, Intel Xeon).", "rev-vdW-DF2 single point on a slab in our DFT code, with a search for lower electronic states, 2 runs (125 to 162 atoms): 545 to 1,316 s each on 32 vCPUs (AMD EPYC, Intel Xeon).", "r²SCAN+rVV10 single point on a slab in our DFT code, with a search for lower electronic states, 2 runs (125 to 162 atoms): 524 to 652 s each on 16 vCPUs (AMD EPYC).", "optB88-vdW single point on a slab in our DFT code, with a search for lower electronic states, 2 runs (125 to 162 atoms): 178 to 382 s each on 16 vCPUs (AMD EPYC, Intel Xeon).", "RPBE single point on a slab in our DFT code, with a search for lower electronic states, 2 runs (125 to 162 atoms): 165 to 324 s each on 16 vCPUs (AMD EPYC, Intel Xeon).", "rev-vdW-DF2 single point on a slab in our DFT code, with a search for lower electronic states (125 atoms): 92 s on 16 vCPUs (AMD EPYC).", "searches for saddles and their ends with a learned potential, and not DFT (162 atoms): 42 s on one shared H100.", "rev-vdW-DF2 force constants of an adsorbate by finite differences in our DFT code, 7 runs (162 atoms): 1,411 to 5,416 s each on 16 vCPUs (AMD EPYC, Intel Xeon)."]}